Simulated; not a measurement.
{"formula": "YCo4Ga8", "space_group": "I4/mmm", "property": "electric field gradients and quadrupole couplings", "method": {"name": "r²SCAN", "program": "dft", "known_error": "In our tests on 74 crystals, none a known magnet or with a U, 83 quadrupole couplings lay typically 10% from the measured ones, but small ones can be far off, and in four salts with nearly degenerate d orbitals Fe's Mössbauer splittings were mostly 1.6 to 3 times too large."}, "notes": ["The gradients are for atoms at rest. Vzz is the tensor's principal value of largest size. A coupling is the size of eQVzz/h, for the isotope's tabulated quadrupole moment Q (Stone, IAEA, INDC(NDS)-0833, 2021). A site's number counts its element's sites in the structure's order.", "The remaining notes are on the crystal's structure and ground state.", "r²SCAN puts the magnetic metals Cr, Fe and Co too low in energy beside many of their compounds, so one that has been made can seem unstable, most of all where that element is among its competing phases.", "r²SCAN can give a metal moments that are too large, or that the real one lacks, and can choose the wrong order."], "caution": "Some of these results are doubtful; see the notes after them.", "values": {"sites": {"Y": {"Vzz_1e21_V_per_m2": 3.41, "asymmetry": 0.11}, "Co": {"Vzz_1e21_V_per_m2": -5.46, "asymmetry": 0.74, "isotope": "59Co", "quadrupole_coupling_size_MHz": 55.4, "highest_NQR_line_MHz": 11.2}, "Ga1": {"Vzz_1e21_V_per_m2": 8.07, "asymmetry": 0.24, "Vzz_axis": "along c", "isotope": "69Ga", "quadrupole_coupling_size_MHz": 33.4, "highest_NQR_line_MHz": 16.8}, "Ga2": {"Vzz_1e21_V_per_m2": 9.06, "asymmetry": 0.31, "Vzz_axis": "at right angles to c", "isotope": "69Ga", "quadrupole_coupling_size_MHz": 37.5, "highest_NQR_line_MHz": 19.0}}}, "structure": {"cell": {"a": 8.541, "c": 5.06}, "sites": [["Y", "2a", 0, 0, 0], ["Co", "8f", 0.25, 0.25, 0.25], ["Ga", "8i", 0.343, 0, 0], ["Ga", "8j", 0.2784, 0.5, 0]], "relaxed_in": "r²SCAN", "starting_structure": "a calculated one from the Alexandria database"}, "ground_state": {"method": "r²SCAN", "program": "dft", "energy_above_hull_meV_per_atom": 43, "magnetic_order": "antiferromagnetic", "kind_of_order_is_decided_in_this_method": false}, "notes_on_the_results": {"notes": ["By Löwdin's projections, Ga1's p orbital along the axis of Vzz holds 0.62 electrons, and the two across it 0.82 each on average; Ga2's p orbital along the axis of Vzz holds 0.65 electrons, and the two across it 0.84 each on average. These counts move charge from anions to cations, so they compare only between sites with like neighbours, and to about 0.03 electron. In our tests such counts followed large changes of a gradient, but not always those of about 10%.", "At Y and Co, a coarser mesh of k-points may change the gradient by up to a quarter, or by 0.04 × 10²¹ V/m² where it is small.", "The gradients are those of the magnetic state, whose order, uneven filling of the orbitals or slight distortion can give a site a gradient or an asymmetry that the structure's symmetry forbids. Where it makes a site's atoms differ, the largest is given. Vzz runs from +5.91 to +8.07 at Ga1 and from +7.48 to +9.06 at Ga2. An NQR line leaves out the hyperfine field of that order, which would split it.", "The remaining notes are on the crystal's structure and ground state.", "The magnetic order is undecided, since the lowest states are too close to rank with confidence.", "In its magnetic order, a distortion strains the crystal by up to 0.4% and shifts atoms by up to 0.02 Å, which is averaged out in the structure that is given."]}, "run_times": {"this_property": ["r²SCAN single point with electric field gradients, with its SCF unconverged (26 atoms, 300 k-points, spin-polarised): 4.2 min on 16 vCPUs (AMD EPYC).", "r²SCAN single point with electric field gradients (26 atoms, 300 k-points, spin-polarised): 6.4 min on 32 vCPUs (AMD EPYC).", "r²SCAN single point with electric field gradients (26 atoms, 160 k-points, spin-polarised): 61 s on 16 vCPUs (AMD EPYC).", "r²SCAN single point (26 atoms, 250 k-points, spin-polarised): 16 min on 16 vCPUs (AMD EPYC).", "Together these used 9.1 vCPU-hours."]}}